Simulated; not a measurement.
{"material": "amorphous SiO₂/largely crystalline HfO₂ with an oxide layer of 75% C and 25% Lu", "family": "dipole layers between amorphous silica and largely crystalline hafnia", "design": {"dopant": "Lu", "codopant": "C", "share": 75}, "added_cations_1e14_per_cm2": {"C": 5.44, "Lu": 1.81}, "method": "Learned potentials made this structure. NEP89 quenched the two films, and PET-MAD relaxed them, and then, with every mass set to 25 u, melted the middle of the stack at 5000 K, held it at 3200 K for 4.5 ps, cooled it to 1400 K in 9 ps and then to 100 K, and relaxed it. r²SCAN at 500 eV (PAW, Γ point, dipole correction) then relaxed it for up to 12 steps, towards 0.12 eV/Å. Atoms tagged 0 stayed where the potentials put them, and those tagged 2 moved as one body. The undoped stacks' and crystalline oxides' values were calculated beforehand in the DFT code, with the same PAW files. A threshold shift is the vacuum step of a blank, which is the same stack with a layer of HfO₂, less this stack's. In trials with C alone, no chain of bonds joined the silica to the hafnia in 12 of 16 cells. The shift of such a cell is that of two separate faces with the oxide between them, and not of a bonded gate stack. About half of the carbon was free CO₂.", "check_against_measurements": "This method missed its check: for six elements, differences between mean shifts were 0.32 V off, where 0.25 was allowed and predicting no change gives 0.44. That supports a large change's direction, and not its size. The other quantities are unchecked. No measured shift was compared for C. No measured shift was compared for Lu.", "limits": "There is no silicon channel, gate metal or fixed charge, and the layer was put at the interface by hand. The potentials have no explicit long-range electrostatics. PET-MAD's energies favour large dipoles more than r²SCAN's do, so it probably exaggerates differences between layers. The slab's free faces can set its gap. The melt's height is fixed by an assumed volume for each oxide, which the added thickness mostly repeats.", "note": "This is one small glass. Its step scatters from glass to glass by 0.6 to 1.2 V, depending on the layer, so only the mean of many is a prediction. A state's shares are as the DFT code divides it among the atoms, and another division would give other shares.", "zero_of_the_shifts": "The blank only adds HfO₂ to HfO₂, which should shift nothing, yet its vacuum step lies 0.26 ± 0.05 V from that of the stack with no layer, for an unknown cause. So the zero of these shifts is unsure by about that much, and those from the blank were mostly more negative than the measured ones.", "threshold_shift_of_all_cells_V": {"mean": -0.466, "standard_error": 0.112, "cells": 119, "mean_from_the_stack_with_no_layer": -0.196}, "r2SCAN": {"vacuum_step_hafnia_less_silica_eV": -1.159, "slab_gap_eV": 4.027, "highest_filled_state_shares": {"O": 0.94, "Si": 0.0, "Hf": 0.06, "C": 0.0, "Lu": 0.0}, "lowest_empty_state_shares": {"O": 0.39, "Si": 0.0, "Hf": 0.61, "C": 0.0, "Lu": 0.0}, "threshold_shift_V": -0.229, "largest_force_left_eV_per_angstrom": 0.786, "dopants": {"C": {"effective_coordination_number": 2.47, "oxygen_bond_angstrom": 1.222, "share_of_its_oxygens_on_Si": 0.07, "share_of_its_oxygens_on_Hf": 0.33}, "Lu": {"effective_coordination_number": 4.03, "oxygen_bond_angstrom": 2.086, "share_of_its_oxygens_on_Si": 0.38, "share_of_its_oxygens_on_Hf": 0.12}}, "Si_O_Si_bridges": 45, "oxygens_on_one_Si": 6, "O_O_bonds": 0}, "structure_from_the_learned_potentials": {"cell_angstrom": [10.5, 10.5, 30.0], "elements": "O O O Si O O Si Si O O O O O O Si O O Si Si O O O Si O O Si Si Si Si O O O Si Si O O O O O O O O O Si O Si O O O O O O Si Si Si O Si O Si O Si O O Si O Si Si O O O O O O O Hf O O O Hf O O O Hf O O O O Hf Hf Hf O Hf Hf Hf O Hf Hf O Hf O Hf Hf O O O Hf Hf O O O O O Hf O O O Hf O O O Hf Hf O Hf O Hf Hf O O O O O O O O O Hf O O O O O O O O O O C C O Lu C O O C O O O O O C O O O Lu O C", "tags": "00101011101100111000011000001111010101111000110011001100011111110000110021212221121112122211212111211121221221111212221222212111111222112222121211111111111111111111111", "positions_angstrom": [[1.993, 1.491, 8.859], [4.124, 2.274, 7.462], [4.686, 7.792, 12.386], [9.264, 4.665, 5.938], [0.392, 6.628, 12.934], [5.684, 2.677, 5.431], [4.764, 9.488, 9.493], [2.238, 5.122, 10.322], [8.113, 1.345, 10.102], [8.797, 4.752, 7.492], [7.266, 7.873, 11.916], [0.971, 5.612, 9.424], [2.145, 7.383, 7.922], [10.11, 0.345, 8.614], [6.528, 4.128, 10.986], [6.733, 10.358, 18.916], [3.131, 3.862, 9.702], [0.971, 0.713, 7.852], [4.201, 2.12, 5.856], [4.209, 0.537, 5.494], [8.827, 8.846, 5.948], [1.733, 4.584, 11.794], [8.629, 0.068, 9.197], [0.707, 1.694, 6.569], [6.186, 9.282, 5.927], [2.077, 8.446, 6.69], [9.853, 7.606, 6.257], [4.667, 9.713, 6.315], [5.991, 1.025, 11.614], [5.318, 6.327, 14.518], [7.972, 3.705, 11.63], [6.664, 4.381, 9.368], [0.854, 7.152, 8.887], [8.937, 2.644, 10.784], [7.365, 2.613, 7.562], [5.796, 2.656, 11.245], [4.688, 10.034, 7.904], [3.275, 9.23, 10.098], [1.824, 8.683, 12.328], [0.884, 8.187, 10.098], [5.053, 1.041, 12.999], [10.065, 7.369, 7.884], [2.804, 2.816, 5.283], [7.881, 3.848, 8.479], [5.375, 0.238, 10.339], [8.153, 9.23, 11.788], [1.689, 9.894, 7.294], [1.978, 3.761, 7.56], [1.184, 4.328, 14.213], [5.927, 5.608, 11.417], [3.549, 8.567, 6.014], [7.71, 10.076, 7.951], [4.205, 7.253, 13.853], [1.533, 5.492, 13.194], [2.926, 2.761, 8.429], [8.186, 3.61, 5.265], [1.425, 3.113, 6.175], [5.564, 8.084, 9.92], [0.415, 8.26, 13.097], [8.62, 9.351, 10.247], [5.857, 7.282, 11.358], [9.53, 8.989, 12.643], [10.163, 2.202, 11.666], [2.336, 8.174, 10.865], [9.304, 6.249, 5.521], [7.235, 2.443, 5.939], [7.643, 9.903, 6.34], [7.726, 0.898, 5.649], [9.168, 3.458, 9.419], [2.915, 6.61, 10.698], [0.268, 4.088, 5.604], [0.856, 7.983, 5.706], [8.309, 4.811, 24.683], [9.545, 8.366, 21.084], [1.765, 3.058, 24.307], [9.756, 6.552, 19.211], [8.307, 1.312, 24.678], [0.293, 10.059, 22.921], [9.68, 8.308, 23.208], [6.744, 1.324, 20.97], [0.639, 8.606, 14.654], [0.291, 3.06, 22.92], [5.475, 4.492, 18.826], [3.508, 5.933, 18.644], [6.621, 2.856, 18.973], [3.016, 10.066, 22.724], [4.204, 8.24, 21.103], [1.766, 10.059, 24.309], [1.766, 6.558, 24.302], [7.016, 6.559, 24.31], [1.734, 5.011, 20.726], [5.396, 1.184, 19.355], [4.432, 8.311, 23.205], [3.002, 9.855, 20.522], [3.06, 8.311, 24.675], [7.866, 10.019, 20.489], [8.207, 6.665, 20.641], [7.041, 8.188, 20.555], [7.012, 3.058, 24.307], [0.28, 1.379, 17.122], [7.938, 3.042, 20.549], [0.155, 4.653, 19.509], [0.617, 1.31, 24.735], [2.94, 5.934, 16.488], [3.06, 4.808, 24.673], [9.679, 1.309, 23.208], [10.392, 1.302, 19.176], [5.868, 8.313, 24.735], [5.542, 3.058, 22.917], [3.916, 1.311, 21.044], [9.337, 1.369, 20.954], [9.326, 3.152, 19.024], [2.946, 3.203, 20.624], [3.018, 6.561, 22.719], [7.037, 5.066, 20.107], [5.544, 6.561, 22.921], [4.427, 1.308, 23.207], [0.619, 4.812, 24.733], [0.423, 1.554, 14.918], [8.267, 10.06, 22.724], [7.015, 10.059, 24.307], [9.678, 4.81, 23.208], [8.31, 8.309, 24.681], [2.052, 8.922, 15.923], [0.619, 8.306, 24.734], [3.132, 6.556, 20.667], [0.168, 8.497, 19.262], [1.957, 0.41, 16.029], [1.262, 2.75, 19.679], [1.201, 10.411, 19.824], [9.293, 5.556, 16.278], [8.266, 6.559, 22.725], [0.294, 6.559, 22.913], [5.867, 4.809, 24.732], [9.333, 10.015, 18.972], [9.409, 4.727, 21.123], [4.431, 4.809, 23.203], [5.866, 1.309, 24.734], [3.013, 3.055, 22.72], [3.058, 1.311, 24.683], [4.318, 4.813, 20.996], [8.264, 3.063, 22.723], [1.256, 8.316, 17.572], [5.546, 10.06, 22.914], [5.479, 4.509, 16.928], [1.474, 5.254, 17.979], [6.216, 7.117, 17.961], [6.448, 1.195, 16.303], [0.857, 1.135, 16.023], [4.405, 2.878, 14.093], [4.326, 4.727, 15.291], [9.106, 6.679, 16.478], [1.817, 7.998, 20.305], [7.437, 1.114, 15.733], [6.176, 7.994, 17.195], [7.232, 0.065, 12.186], [4.089, 3.016, 19.018], [2.969, 1.758, 12.808], [5.429, 1.31, 16.872], [3.971, 10.278, 18.942], [2.616, 5.704, 17.682], [3.623, 8.392, 14.84], [6.127, 8.842, 16.419], [2.966, 6.142, 13.624], [1.025, 2.55, 13.146], [8.907, 7.804, 16.688], [4.114, 1.939, 13.302]]}, "structure_after_r2SCAN": {"cell_angstrom": [10.5, 10.5, 30.0], "elements": "O O O Si O O Si Si O O O O O O Si O O Si Si O O O Si O O Si Si Si Si O O O Si Si O O O O O O O O O Si O Si O O O O O O Si Si Si O Si O Si O Si O O Si O Si Si O O O O O O O Hf O O O Hf O O O Hf O O O O Hf Hf Hf O Hf Hf Hf O Hf Hf O Hf O Hf Hf O O O Hf Hf O O O O O Hf O O O Hf O O O Hf Hf O Hf O Hf Hf O O O O O O O O O Hf O O O O O O O O O O C C O Lu C O O C O O O O O C O O O Lu O C", "tags": "00101011101100111000011000001111010101111000110011001100011111110000110021212221121112122211212111211121221221111212221222212111111222112222121211111111111111111111111", "positions_angstrom": [[1.993, 1.491, 8.859], [4.124, 2.274, 7.462], [4.712, 7.64, 12.476], [9.264, 4.665, 5.938], [0.362, 6.653, 12.819], [5.684, 2.677, 5.431], [4.792, 9.445, 9.482], [2.236, 5.115, 10.323], [8.107, 1.334, 10.09], [8.797, 4.752, 7.492], [7.28, 7.85, 11.918], [0.968, 5.611, 9.423], [2.145, 7.383, 7.922], [10.11, 0.345, 8.614], [6.543, 4.08, 11.001], [6.908, 9.506, 18.842], [3.145, 3.866, 9.69], [0.971, 0.713, 7.852], [4.201, 2.12, 5.856], [4.209, 0.537, 5.494], [8.827, 8.846, 5.948], [1.717, 4.549, 11.773], [8.632, 0.053, 9.197], [0.707, 1.694, 6.569], [6.186, 9.282, 5.927], [2.077, 8.446, 6.69], [9.853, 7.606, 6.257], [4.667, 9.713, 6.315], [6.02, 0.953, 11.562], [5.346, 6.022, 14.474], [7.99, 3.67, 11.633], [6.662, 4.341, 9.385], [0.854, 7.152, 8.887], [8.946, 2.615, 10.776], [7.365, 2.613, 7.562], [5.823, 2.6, 11.298], [4.688, 10.034, 7.904], [3.308, 9.224, 10.107], [1.845, 8.7, 12.311], [0.9, 8.201, 10.081], [4.924, 0.774, 12.803], [10.065, 7.369, 7.884], [2.804, 2.816, 5.283], [7.881, 3.848, 8.479], [5.48, 0.196, 10.246], [8.173, 9.203, 11.789], [1.689, 9.894, 7.294], [1.978, 3.761, 7.56], [0.85, 4.36, 14.128], [5.961, 5.557, 11.437], [3.549, 8.567, 6.014], [7.71, 10.076, 7.951], [4.201, 6.972, 13.894], [1.429, 5.467, 13.154], [2.926, 2.761, 8.429], [8.186, 3.61, 5.265], [1.425, 3.113, 6.175], [5.552, 8.028, 9.954], [0.436, 8.263, 13.072], [8.62, 9.332, 10.24], [5.867, 7.232, 11.398], [9.552, 9.01, 12.641], [10.154, 2.136, 11.66], [2.347, 8.173, 10.859], [9.304, 6.249, 5.521], [7.235, 2.443, 5.939], [7.643, 9.903, 6.34], [7.726, 0.898, 5.649], [9.169, 3.445, 9.417], [2.912, 6.603, 10.693], [0.268, 4.088, 5.604], [0.856, 7.983, 5.706], [8.517, 3.969, 24.6], [9.77, 7.516, 20.996], [1.972, 2.216, 24.224], [9.949, 5.724, 19.09], [8.514, 0.469, 24.595], [0.501, 9.217, 22.838], [9.887, 7.466, 23.125], [6.949, 0.468, 20.905], [0.721, 8.586, 14.623], [0.499, 2.218, 22.836], [5.746, 3.673, 18.835], [3.776, 5.034, 18.544], [6.841, 2.014, 18.937], [3.224, 9.224, 22.64], [4.394, 7.392, 21.018], [1.973, 9.217, 24.226], [1.973, 5.715, 24.22], [7.224, 5.716, 24.228], [1.95, 4.158, 20.644], [5.599, 0.356, 19.285], [4.639, 7.469, 23.122], [3.204, 9.004, 20.422], [3.267, 7.469, 24.592], [8.064, 9.174, 20.413], [8.439, 5.842, 20.564], [7.255, 7.347, 20.495], [7.22, 2.216, 24.224], [0.236, 0.65, 17.047], [8.156, 2.194, 20.502], [0.364, 3.825, 19.421], [0.824, 0.468, 24.652], [3.252, 4.619, 16.411], [3.268, 3.966, 24.59], [9.887, 0.467, 23.124], [10.592, 0.468, 19.122], [6.076, 7.47, 24.652], [5.749, 2.216, 22.834], [4.125, 0.469, 20.951], [9.546, 0.53, 20.894], [9.529, 2.32, 18.998], [3.162, 2.358, 20.523], [3.226, 5.718, 22.636], [7.242, 4.23, 20.116], [5.752, 5.718, 22.838], [4.634, 0.466, 23.124], [0.826, 3.97, 24.65], [0.55, 1.443, 15.0], [8.475, 9.217, 22.641], [7.222, 9.217, 24.224], [9.885, 3.967, 23.125], [8.518, 7.467, 24.598], [2.135, 8.728, 15.921], [0.826, 7.464, 24.651], [3.333, 5.709, 20.575], [0.36, 7.668, 19.149], [2.144, 0.245, 15.986], [1.491, 1.921, 19.543], [1.38, 9.572, 19.803], [9.318, 3.847, 16.323], [8.474, 5.717, 22.642], [0.502, 5.716, 22.83], [6.075, 3.967, 24.649], [9.518, 9.187, 18.895], [9.641, 3.914, 21.041], [4.638, 3.967, 23.12], [6.073, 0.466, 24.651], [3.22, 2.212, 22.637], [3.266, 0.468, 24.6], [4.531, 3.974, 20.908], [8.471, 2.22, 22.64], [1.365, 7.799, 17.415], [5.754, 9.218, 22.832], [6.142, 3.953, 16.991], [1.671, 4.534, 17.929], [6.52, 6.708, 17.787], [6.658, 0.553, 16.202], [0.953, 0.807, 16.005], [4.555, 2.542, 14.084], [5.026, 4.21, 15.337], [9.239, 5.007, 16.2], [2.057, 7.137, 20.089], [7.64, 0.528, 15.601], [6.598, 7.55, 16.983], [7.265, 0.044, 12.182], [4.314, 2.204, 18.917], [2.913, 1.691, 12.849], [5.646, 0.612, 16.792], [4.134, 9.476, 18.828], [2.881, 4.724, 17.61], [3.715, 8.077, 14.979], [6.676, 8.345, 16.14], [2.859, 6.067, 13.602], [0.961, 2.518, 13.204], [9.138, 6.163, 16.084], [4.099, 1.709, 13.251]]}, "run_times": ["melt and quench of 2 cells with the learned potential PET-MAD, 64 runs (167 atoms): 2,391 to 5,762 s each on 4 vCPUs (AMD EPYC, Intel Xeon).", "r²SCAN relaxation, 122 runs (167 atoms): 195 to 1,183 s each on 16 vCPUs (AMD EPYC, Intel Xeon).", "HSE06 single point, 4 runs (167 atoms): 502 to 599 s each on 16 vCPUs (AMD EPYC).", "r²SCAN relaxation (167 atoms): 534 s on 16 vCPUs (AMD EPYC)."]}